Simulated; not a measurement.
{"formula": "Cu3V2O8", "space_group": "P2_1/c", "property": "vacancy", "of": {"defect": "Cu vacancy", "site": ["Cu", "2a", 0, 0, 0], "charge": 0}, "method": {"name": "r²SCAN supercell, relaxed in a fixed cell", "program": "dft", "known_error": "In 25 pure metals the vacancy's energy was 0.3 eV from the measured one on average and up to 1.1 eV off, and five vacancies other than O's in compounds with a gap were 0.2 to 1.1 eV too low; no alloy or metallic compound was checked, and of magnetic compounds only two oxides, whose O vacancies were 0.3 and 0.9 eV too high."}, "notes": ["It is in an antiferromagnetic supercell of 78 atoms that repeats every 10.1 Å.", "In the compound the chemical potential of Cu is at most its element's, and wherever it is lower, the vacancy costs less by as much.", "Only the neutral defect was calculated, though in a crystal with a gap a charged one may cost less.", "An element's sites are numbered in the order in which the structure lists them.", "The remaining notes are on the crystal's structure and ground state.", "r²SCAN can choose the wrong magnetic order, or give one to a crystal that really has none."], "caution": "Some of these results are doubtful; see the notes after them.", "structure": {"cell": {"a": 6.226, "b": 7.924, "c": 6.445, "beta": 110.22}, "sites": [["Cu", "2a", 0, 0, 0], ["Cu", "4e", 0.263, 0.2434, 0.3946], ["V", "4e", 0.2543, 0.6168, 0.1466], ["O", "4e", 0.0242, 0.7375, 0.5474], ["O", "4e", 0.2314, 0.0103, 0.8596], ["O", "4e", 0.248, 0.0045, 0.4322], ["O", "4e", 0.4938, 0.224, 0.2636]], "relaxed_in": "r²SCAN", "starting_structure": "a measured one from the Crystallography Open Database"}, "values": {"formation_energy_with_its_atom_put_in_its_element_eV": 3.22, "the_same_with_no_atom_moved_eV": 4.08, "element_as": "fcc Cu (space group Fm-3m)", "change_of_net_moment_muB": 3.0}, "ground_state": {"method": "r²SCAN", "program": "dft", "energy_above_hull_meV_per_atom": 1, "magnetic_order": "antiferromagnetic"}, "notes_on_the_results": {"notes": ["Of the sites that DFT relaxed, the cheapest is Cu1.", "Relaxing moves the nearest atoms: 4 O by 0.05 to 0.16 Å outwards.", "The crystal's gap in r²SCAN is 1.16 eV, and the vacancy leaves 4.0 empty states in it, about 0.4 eV above the valence band.", "Many real oxides, nitrides and halides trap a hole on one or two anions beside a cation's vacancy, and a functional without exact exchange tends to spread it. So such a vacancy's empty levels may lie much deeper in the gap, and nothing here shows that it is a shallow acceptor.", "A learned potential (PET-OMat) gave DFT its first guesses, and found no other low minimum by pushing the atoms around this vacancy. Seven further starting structures for DFT had a new bond between two of the vacancy's anions. Those gave no clearly lower form. Also relaxed: Cu2 from its first guess, 0.13 eV higher (its largest move is O's 0.26 Å); Cu2 from a starting structure with bonded anions, 1.12 eV higher (its largest move is O's 0.98 Å and its shortest new contact is O–O at 1.40 Å); Cu1 from a starting structure with bonded anions, 1.24 eV higher (its largest move is O's 0.94 Å and its shortest new contact is O–O at 1.44 Å); Cu2 from a starting structure with bonded anions, 1.27 eV higher; Cu2 from a starting structure with bonded anions, 2.02 eV higher; Cu1 from a starting structure with bonded anions, 2.47 eV higher; Cu2 from a starting structure with bonded anions, 2.79 eV higher; Cu1 from a starting structure with bonded anions, 3.74 eV higher.", "The remaining notes are on the crystal's structure and ground state.", "Without a U, the gap in r²SCAN of a compound with moments on an open d shell can be several times too narrow."]}, "run_times": {"this_property": ["The learned potential PET-OMat, relaxations of a supercell with a vacancy (77 atoms, 2 defect positions): 2.0 min on 16 vCPUs (AMD EPYC).", "r²SCAN relaxation in a fixed cell, 10 runs (8 k-points, spin-polarised): from 57 s (78 atoms, 5 steps) to 3.4 min (77 atoms, 14 steps) on 16 vCPUs (AMD EPYC), summing to 22 min.", "r²SCAN single point, 8 runs (spin-polarised): from 11 s (26 atoms, 24 k-points) to 2.5 min (77 atoms, 3×3×3 k-mesh) on 16 vCPUs (AMD EPYC), summing to 9.4 min.", "Together these used 8.9 vCPU-hours.", "Its runs, timed or not, include those on the perfect crystal, but not any shared ones behind its element's energy."]}}